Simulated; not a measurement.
{"formula": "CoTi3Se6", "space_group": "R-3", "property": "band gap", "method": {"name": "HSE06, without phonons or spin–orbit coupling", "program": "dft", "known_error": "In our tests on 44 magnetic insulators of 3d metals, HSE06 missed the measured gap, mostly an edge of absorption, by 0.7 eV on average, and was usually too wide."}, "notes": ["Whether the gap is direct is judged in the zone of the magnetic cell, which is twice as large as the crystal's primitive cell and folds its bands.", "HSE06 can open a false gap in a magnetic chalcogenide, pnictide or intermetallic compound of V, Cr, Fe, Co or Ni that is really a metal, or make a real gap far too wide: in one of our tests three times the measured one.", "The remaining notes are on the crystal's structure and ground state.", "Without a U, r²SCAN can turn an insulating sulfide or selenide with moments into a metal, as r²SCAN did GaV₄S₈ in our tests, though most such metals had no gap in HSE06 either.", "r²SCAN can give a metal moments that are too large, or that the real one lacks, and can choose the wrong order.", "r²SCAN puts the magnetic metals Cr, Fe and Co too low in energy beside many of their compounds, so this crystal's energy above the hull may be too high."], "structure": {"cell": {"a": 6.197, "c": 17.945}, "sites": [["Co", "3a", 0, 0, 0], ["Ti", "3b", 0, 0, 0.5], ["Ti", "6c", 0, 0, 0.1657], ["Se", "18f", 0.0016, 0.333, 0.4149]], "relaxed_in": "r²SCAN", "starting_structure": "a calculated one from the Open Quantum Materials Database"}, "values": {"band_gap_eV": 0.26, "gap_type": "indirect", "least_direct_gap_eV": 0.59}, "ground_state": {"method": "r²SCAN", "program": "dft", "energy_above_hull_meV_per_atom": 6, "band_gap_eV": 0.0, "magnetic_order": "antiferromagnetic"}, "run_times": {"this_property": ["HSE06 single point with band energies, 6 runs (20 atoms, 48 k-points, spin-polarised): from 3.6 min to 4.5 min (both of those: bands at 9 k-points) on 32 vCPUs, summing to 24 min.", "PBEsol+U single point, 2 runs (20 atoms, 12 k-points, spin-polarised): 18 to 41 s each on 4 vCPUs (AMD EPYC).", "PBEsol+U search for the lowest filling of the orbitals (20 atoms, 12 k-points, spin-polarised, light settings): 12 min on 4 vCPUs (AMD EPYC).", "Together these used 14 vCPU-hours."]}}